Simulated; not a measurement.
{"material": "amorphous Ga₀.₉Si₀.₁O₁.₅₅ on GaN", "family": "amorphous insulators on GaN and silicon carbide", "design": {"channel": "GaN", "host": "Ga", "guest": "Si", "share": 0.1, "nitrogen": 0}, "what": "one periodic stack of amorphous Ga₀.₉Si₀.₁O₁.₅₅ and GaN(0001), with two interfaces", "formula": "Ga166H18N120O88Si5", "method": "Quenched from the melt with the learned potential PET-MAD, and partly relaxed in r²SCAN with the channel's inner planes held. The barriers use this stack's line-up, HSE06 edges for the channel, and dielectric-dependent PBE0 edges for the vibrating glass. The channel is two mirrored halves, whose backs are capped with hydrogen and face each other across a gap.", "check_against_measurements": {"summary": "Barriers for holes were compared with 18 photoemission values from three groups, mostly of simple oxides on GaN. A change of insulator within one group's values was 0.63 eV off, against 1.03 eV for predicting no change, but among the metal oxides alone it was hardly better than predicting no change. Barriers for electrons failed the same check (1.6 eV off, no better than no change), and oxynitrides, the interface's own dipole and the other properties are unchecked.", "properties": {"barrier for holes": {"bar": "missed, with an error in a change of 0.63 eV, where 0.5 was allowed and predicting no change gives 1.03", "least_change_taken_as_resolved": "0.65 eV"}}, "failed": {"barrier for electrons": "an error in a change of 1.63 eV, against a bar of 0.50 and 1.60 for predicting no change"}}, "known_limit": "Against 12 measured cases on GaN and SiC, ten of this method's conduction edges were within about 0.8 eV, as often high as low. MgO's was about 3 eV too low, and that of an oxide of Al and Ti 1.5 eV too high. So a change in the barrier for electrons between insulators was no better than predicting none.", "caveats": ["By our own rule, a cell is partly crystallised if its cations' strongest Bragg peak is over half a perfect crystal's. Glassy ones have 0.15 to 0.4 of it, and some lie between.", "The hybrid's gaps of these glasses can miss those of real films by about 2 eV either way. Silica's is 9.9 eV against a measured 8.9 (Afanas'ev and Stesmans, 2000), and MgO's barriers on GaN are 2.3 eV for holes and 0.1 for electrons, against a measured 1.2 and 2.8 (Supardan and colleagues, 2019)."], "against_photoemission": "This very pair wasn't compared. In the check's Ga₂O₃ on GaN, the insulator's conduction edge over the channel's valence edge is 0.38 eV below one group's measured value, and the barrier for holes is within 0.1 eV of one group's measured value. This design may miss by another amount.", "quench_ps": 13.8, "partly_crystallised": false, "strongest_bragg_peak_of_the_cations": 0.224, "barriers_ev": {"electrons": 0.6, "holes": 1.41}, "r2scan_gap_at_one_k_point_ev": 2.259, "largest_force_left_ev_angstrom": 0.1, "structure_from_learned_potential": {"lattice_angstrom": [[9.567, 5.524, 0.0], [-9.567, 5.524, 0.0], [0.0, 0.0, 47.869]], "sites_fractional": [["Ga", 0.997, 0.498, 0.5843], ["Ga", 0.1665, 0.8317, 0.5859], ["Ga", 0.9986, 0.9939, 0.5836], ["Ga", 0.1674, 0.3304, 0.5855], ["Ga", 0.3256, 0.6602, 0.5863], ["Ga", 0.3357, 0.1676, 0.5872], ["Ga", 0.5, 0.5002, 0.585], ["Ga", 0.6673, 0.8285, 0.588], ["Ga", 0.5008, 0.9976, 0.5897], ["Ga", 0.6641, 0.3267, 0.5864], ["Ga", 0.8317, 0.6576, 0.5859], ["Ga", 0.8314, 0.1619, 0.5831], ["N", 0.1638, 0.6642, 0.5713], ["N", 0.336, 0.9989, 0.5742], ["N", 0.1661, 0.1628, 0.5722], ["N", 0.3304, 0.4974, 0.5722], ["N", 0.4986, 0.8289, 0.5753], ["N", 0.5029, 0.3343, 0.5725], ["N", 0.6684, 0.6653, 0.5726], ["N", 0.8295, 0.9932, 0.5718], ["N", 0.6625, 0.1602, 0.5727], ["N", 0.8289, 0.4928, 0.572], ["N", 0.9978, 0.8266, 0.5724], ["N", 0.0004, 0.3318, 0.5726], ["Ga", 0.1667, 0.6667, 0.5315], ["Ga", 0.3344, 0.0003, 0.5329], ["Ga", 0.1674, 0.1665, 0.5318], ["Ga", 0.3328, 0.5, 0.5317], ["Ga", 0.5002, 0.8333, 0.5333], ["Ga", 0.5006, 0.3335, 0.5321], ["Ga", 0.6671, 0.6669, 0.5321], ["Ga", 0.8322, 0.9982, 0.5315], ["Ga", 0.665, 0.1656, 0.532], ["Ga", 0.8323, 0.499, 0.5316], ["Ga", 0.9998, 0.8318, 0.5318], ["Ga", 0.0008, 0.3337, 0.5316], ["N", 0.0, 0.5, 0.5185], ["N", 0.1667, 0.8333, 0.5185], ["N", 0.0, 0.0, 0.5185], ["N", 0.1667, 0.3333, 0.5185], ["N", 0.3333, 0.6667, 0.5185], ["N", 0.3333, 0.1667, 0.5185], ["N", 0.5, 0.5, 0.5185], ["N", 0.6667, 0.8333, 0.5185], ["N", 0.5, 0.0, 0.5185], ["N", 0.6667, 0.3333, 0.5185], ["N", 0.8333, 0.6667, 0.5185], ["N", 0.8333, 0.1667, 0.5185], ["Ga", 0.0, 0.5, 0.4776], ["Ga", 0.1667, 0.8333, 0.4776], ["Ga", 0.0, 0.0, 0.4776], ["Ga", 0.1667, 0.3333, 0.4776], ["Ga", 0.3333, 0.6667, 0.4776], ["Ga", 0.3333, 0.1667, 0.4776], ["Ga", 0.5, 0.5, 0.4776], ["Ga", 0.6667, 0.8333, 0.4776], ["Ga", 0.5, 0.0, 0.4776], ["Ga", 0.6667, 0.3333, 0.4776], ["Ga", 0.8333, 0.6667, 0.4776], ["Ga", 0.8333, 0.1667, 0.4776], ["N", 0.1667, 0.6667, 0.4643], ["N", 0.3333, 1.0, 0.4643], ["N", 0.1667, 0.1667, 0.4643], ["N", 0.3333, 0.5, 0.4643], ["N", 0.5, 0.8333, 0.4643], ["N", 0.5, 0.3333, 0.4643], ["N", 0.6667, 0.6667, 0.4643], ["N", 0.8333, 1.0, 0.4643], ["N", 0.6667, 0.1667, 0.4643], ["N", 0.8333, 0.5, 0.4643], ["N", 0.0, 0.8333, 0.4643], ["N", 1.0, 0.3333, 0.4643], ["Ga", 0.1667, 0.6667, 0.4234], ["Ga", 0.3333, 1.0, 0.4234], ["Ga", 0.1667, 0.1667, 0.4234], ["Ga", 0.3333, 0.5, 0.4234], ["Ga", 0.5, 0.8333, 0.4234], ["Ga", 0.5, 0.3333, 0.4234], ["Ga", 0.6667, 0.6667, 0.4234], ["Ga", 0.8333, 1.0, 0.4234], ["Ga", 0.6667, 0.1667, 0.4234], ["Ga", 0.8333, 0.5, 0.4234], ["Ga", 0.0, 0.8333, 0.4234], ["Ga", 1.0, 0.3333, 0.4234], ["N", 0.0, 0.5, 0.41], ["N", 0.1667, 0.8333, 0.41], ["N", 0.0, 0.0, 0.41], ["N", 0.1667, 0.3333, 0.41], ["N", 0.3333, 0.6667, 0.41], ["N", 0.3333, 0.1667, 0.41], ["N", 0.5, 0.5, 0.41], ["N", 0.6667, 0.8333, 0.41], ["N", 0.5, 0.0, 0.41], ["N", 0.6667, 0.3333, 0.41], ["N", 0.8333, 0.6667, 0.41], ["N", 0.8333, 0.1667, 0.41], ["Ga", 0.0, 0.5, 0.3691], ["Ga", 0.1667, 0.8333, 0.3691], ["Ga", 0.0, 0.0, 0.3691], ["Ga", 0.1667, 0.3333, 0.3691], ["Ga", 0.3333, 0.6667, 0.3691], ["Ga", 0.3333, 0.1667, 0.3691], ["Ga", 0.5, 0.5, 0.3691], ["Ga", 0.6667, 0.8333, 0.3691], ["Ga", 0.5, 0.0, 0.3691], ["Ga", 0.6667, 0.3333, 0.3691], ["Ga", 0.8333, 0.6667, 0.3691], ["Ga", 0.8333, 0.1667, 0.3691], ["N", 0.1667, 0.6667, 0.3557], ["N", 0.3333, 1.0, 0.3557], ["N", 0.1667, 0.1667, 0.3557], ["N", 0.3333, 0.5, 0.3557], ["N", 0.5, 0.8333, 0.3557], ["N", 0.5, 0.3333, 0.3557], ["N", 0.6667, 0.6667, 0.3557], ["N", 0.8333, 1.0, 0.3557], ["N", 0.6667, 0.1667, 0.3557], ["N", 0.8333, 0.5, 0.3557], ["N", 0.0, 0.8333, 0.3557], ["N", 1.0, 0.3333, 0.3557], ["H", 0.3333, 1.0, 0.3344], ["H", 0.1667, 0.1667, 0.3344], ["H", 0.3333, 0.5, 0.3344], ["H", 0.5, 0.8333, 0.3344], ["H", 0.6667, 0.6667, 0.3344], ["H", 0.6667, 0.1667, 0.3344], ["H", 0.8333, 0.5, 0.3344], ["H", 0.0, 0.8333, 0.3344], ["H", 1.0, 0.3333, 0.3344], ["Ga", 0.001, 0.5014, 0.0022], ["Ga", 0.1706, 0.8318, 0.999], ["Ga", 0.9971, 1.0, 0.9979], ["Ga", 0.1679, 0.3295, 0.9996], ["Ga", 0.3386, 0.6652, 0.0002], ["Ga", 0.3339, 0.1653, 0.0008], ["Ga", 0.4995, 0.499, 0.001], ["Ga", 0.6706, 0.8375, 0.0019], ["Ga", 0.5034, 0.0009, 0.001], ["Ga", 0.6673, 0.3341, 0.001], ["Ga", 0.8332, 0.6689, 0.9995], ["Ga", 0.837, 0.1701, 0.0006], ["N", 0.1724, 0.6679, 0.0134], ["N", 0.3342, 0.9981, 0.0133], ["N", 0.1656, 0.1606, 0.0134], ["N", 0.3334, 0.4982, 0.0137], ["N", 0.501, 0.8331, 0.0138], ["N", 0.4996, 0.3328, 0.0139], ["N", 0.6668, 0.6671, 0.0134], ["N", 0.8367, 0.0025, 0.0146], ["N", 0.6672, 0.1688, 0.0141], ["N", 0.8331, 0.5023, 0.0138], ["N", 0.0034, 0.834, 0.0116], ["N", 0.0041, 0.3361, 0.0137], ["Ga", 0.168, 0.6675, 0.0542], ["Ga", 0.3333, 0.9996, 0.0541], ["Ga", 0.166, 0.1653, 0.0539], ["Ga", 0.333, 0.4995, 0.0542], ["Ga", 0.5, 0.8331, 0.0545], ["Ga", 0.4998, 0.3332, 0.0545], ["Ga", 0.6669, 0.6666, 0.0543], ["Ga", 0.8346, 0.0007, 0.0545], ["Ga", 0.667, 0.167, 0.0545], ["Ga", 0.8331, 0.5005, 0.0545], ["Ga", 0.0008, 0.8342, 0.0533], ["Ga", 0.0008, 0.3334, 0.0543], ["N", 0.0, 0.5, 0.0676], ["N", 0.1667, 0.8333, 0.0676], ["N", 0.0, 0.0, 0.0676], ["N", 0.1667, 0.3333, 0.0676], ["N", 0.3333, 0.6667, 0.0676], ["N", 0.3333, 0.1667, 0.0676], ["N", 0.5, 0.5, 0.0676], ["N", 0.6667, 0.8333, 0.0676], ["N", 0.5, 0.0, 0.0676], ["N", 0.6667, 0.3333, 0.0676], ["N", 0.8333, 0.6667, 0.0676], ["N", 0.8333, 0.1667, 0.0676], ["Ga", 0.0, 0.5, 0.1085], ["Ga", 0.1667, 0.8333, 0.1085], ["Ga", 0.0, 0.0, 0.1085], ["Ga", 0.1667, 0.3333, 0.1085], ["Ga", 0.3333, 0.6667, 0.1085], ["Ga", 0.3333, 0.1667, 0.1085], ["Ga", 0.5, 0.5, 0.1085], ["Ga", 0.6667, 0.8333, 0.1085], ["Ga", 0.5, 0.0, 0.1085], ["Ga", 0.6667, 0.3333, 0.1085], ["Ga", 0.8333, 0.6667, 0.1085], ["Ga", 0.8333, 0.1667, 0.1085], ["N", 0.1667, 0.6667, 0.1219], ["N", 0.3333, 1.0, 0.1219], ["N", 0.1667, 0.1667, 0.1219], ["N", 0.3333, 0.5, 0.1219], ["N", 0.5, 0.8333, 0.1219], ["N", 0.5, 0.3333, 0.1219], ["N", 0.6667, 0.6667, 0.1219], ["N", 0.8333, 1.0, 0.1219], ["N", 0.6667, 0.1667, 0.1219], ["N", 0.8333, 0.5, 0.1219], ["N", 0.0, 0.8333, 0.1219], ["N", 1.0, 0.3333, 0.1219], ["Ga", 0.1667, 0.6667, 0.1628], ["Ga", 0.3333, 1.0, 0.1628], ["Ga", 0.1667, 0.1667, 0.1628], ["Ga", 0.3333, 0.5, 0.1628], ["Ga", 0.5, 0.8333, 0.1628], ["Ga", 0.5, 0.3333, 0.1628], ["Ga", 0.6667, 0.6667, 0.1628], ["Ga", 0.8333, 1.0, 0.1628], ["Ga", 0.6667, 0.1667, 0.1628], ["Ga", 0.8333, 0.5, 0.1628], ["Ga", 0.0, 0.8333, 0.1628], ["Ga", 1.0, 0.3333, 0.1628], ["N", 0.0, 0.5, 0.1761], ["N", 0.1667, 0.8333, 0.1761], ["N", 0.0, 0.0, 0.1761], ["N", 0.1667, 0.3333, 0.1761], ["N", 0.3333, 0.6667, 0.1761], ["N", 0.3333, 0.1667, 0.1761], ["N", 0.5, 0.5, 0.1761], ["N", 0.6667, 0.8333, 0.1761], ["N", 0.5, 0.0, 0.1761], ["N", 0.6667, 0.3333, 0.1761], ["N", 0.8333, 0.6667, 0.1761], ["N", 0.8333, 0.1667, 0.1761], ["Ga", 0.0, 0.5, 0.217], ["Ga", 0.1667, 0.8333, 0.217], ["Ga", 0.0, 0.0, 0.217], ["Ga", 0.1667, 0.3333, 0.217], ["Ga", 0.3333, 0.6667, 0.217], ["Ga", 0.3333, 0.1667, 0.217], ["Ga", 0.5, 0.5, 0.217], ["Ga", 0.6667, 0.8333, 0.217], ["Ga", 0.5, 0.0, 0.217], ["Ga", 0.6667, 0.3333, 0.217], ["Ga", 0.8333, 0.6667, 0.217], ["Ga", 0.8333, 0.1667, 0.217], ["N", 0.1667, 0.6667, 0.2304], ["N", 0.3333, 1.0, 0.2304], ["N", 0.1667, 0.1667, 0.2304], ["N", 0.3333, 0.5, 0.2304], ["N", 0.5, 0.8333, 0.2304], ["N", 0.5, 0.3333, 0.2304], ["N", 0.6667, 0.6667, 0.2304], ["N", 0.8333, 1.0, 0.2304], ["N", 0.6667, 0.1667, 0.2304], ["N", 0.8333, 0.5, 0.2304], ["N", 0.0, 0.8333, 0.2304], ["N", 1.0, 0.3333, 0.2304], ["H", 0.3333, 1.0, 0.2517], ["H", 0.1667, 0.1667, 0.2517], ["H", 0.3333, 0.5, 0.2517], ["H", 0.5, 0.8333, 0.2517], ["H", 0.6667, 0.6667, 0.2517], ["H", 0.6667, 0.1667, 0.2517], ["H", 0.8333, 0.5, 0.2517], ["H", 0.0, 0.8333, 0.2517], ["H", 1.0, 0.3333, 0.2517], ["O", 0.3001, 0.4603, 0.9136], ["Ga", 0.1415, 0.0419, 0.7411], ["O", 0.995, 0.3131, 0.818], ["Ga", 0.4805, 0.8358, 0.7789], ["O", 0.7174, 0.4531, 0.7659], ["Ga", 0.3096, 0.5074, 0.7854], ["O", 0.9687, 0.0998, 0.6721], ["Ga", 0.28, 0.6328, 0.6868], ["O", 0.3117, 0.2728, 0.8619], ["O", 0.9692, 0.9926, 0.9593], ["O", 0.087, 0.845, 0.8121], ["Ga", 0.8645, 0.141, 0.8949], ["Ga", 0.3617, 0.0011, 0.9443], ["O", 0.6993, 0.32, 0.6244], ["Ga", 0.1048, 0.0405, 0.6784], ["Ga", 0.0238, 0.9518, 0.8883], ["Ga", 0.7569, 0.3129, 0.8489], ["O", 0.9248, 0.4895, 0.8522], ["O", 0.371, 0.0277, 0.908], ["Ga", 0.8018, 0.9278, 0.7573], ["O", 0.4321, 0.4707, 0.6721], ["O", 0.6026, 0.6882, 0.9196], ["Ga", 0.2926, 0.3471, 0.7019], ["O", 0.9801, 0.9839, 0.6222], ["Ga", 0.8461, 0.8073, 0.6404], ["Ga", 0.539, 0.6522, 0.65], ["O", 0.6929, 0.6912, 0.6754], ["Ga", 0.6029, 0.5004, 0.6901], ["Ga", 0.8959, 0.5804, 0.8825], ["O", 0.4686, 0.5083, 0.7776], ["O", 0.5404, 0.8104, 0.8127], ["O", 0.0473, 0.646, 0.7678], ["Ga", 0.5772, 0.4951, 0.7519], ["O", 0.3758, 0.1212, 0.8181], ["O", 0.6703, 0.0476, 0.6748], ["Si", 0.6885, 0.3011, 0.7781], ["O", 0.8234, 0.6732, 0.96], ["O", 0.8244, 0.919, 0.717], ["O", 0.8542, 0.8389, 0.9054], ["O", 0.8389, 0.2159, 0.8635], ["Ga", 0.4333, 0.5808, 0.9373], ["O", 0.9743, 0.4837, 0.7252], ["Ga", 0.993, 0.9309, 0.7977], ["O", 0.8423, 0.4676, 0.9122], ["O", 0.7338, 0.4625, 0.6787], ["O", 0.9706, 0.0802, 0.8733], ["O", 0.1632, 0.8093, 0.6239], ["Si", 0.7004, 0.8738, 0.8214], ["Ga", 0.2386, 0.1337, 0.8353], ["Ga", 0.8145, 0.0523, 0.6951], ["O", 0.2514, 0.0753, 0.7707], ["O", 0.248, 0.2177, 0.673], ["Ga", 0.1459, 0.5801, 0.7461], ["O", 0.6797, 0.803, 0.6271], ["Ga", 0.1747, 0.8133, 0.6991], ["O", 0.9974, 0.5322, 0.623], ["Si", 0.1492, 0.4358, 0.9049], ["O", 0.213, 0.832, 0.9598], ["Ga", 0.6773, 0.718, 0.8824], ["O", 0.9244, 0.1171, 0.7697], ["O", 0.1634, 0.2126, 0.7288], ["O", 0.1561, 0.4359, 0.8702], ["Ga", 0.9746, 0.3832, 0.6947], ["O", 0.1628, 0.3068, 0.6246], ["O", 0.0253, 0.2769, 0.9154], ["O", 0.3613, 0.9193, 0.785], ["O", 0.7238, 0.834, 0.8522], ["Ga", 0.088, 0.4878, 0.8376], ["O", 0.875, 0.3406, 0.663], ["O", 0.1789, 0.6904, 0.8311], ["O", 0.3706, 0.1614, 0.9624], ["O", 0.7274, 0.2848, 0.8105], ["Ga", 0.8356, 0.516, 0.9467], ["O", 0.0011, 0.5455, 0.9648], ["O", 0.5442, 0.0179, 0.6282], ["O", 0.263, 0.4841, 0.8226], ["Ga", 0.3405, 0.3323, 0.6408], ["O", 0.2764, 0.6435, 0.6237], ["Ga", 0.9504, 0.1527, 0.8403], ["O", 0.6755, 0.8539, 0.9635], ["Si", 0.1481, 0.6641, 0.6345], ["O", 0.1905, 0.0007, 0.8638], ["Ga", 0.5664, 0.4227, 0.8761], ["O", 0.976, 0.9158, 0.7592], ["Ga", 0.8894, 0.5828, 0.7401], ["Ga", 0.1814, 0.7554, 0.7939], ["Ga", 0.7841, 0.8056, 0.9408], ["Ga", 0.0792, 0.1642, 0.9403], ["O", 0.6237, 0.8981, 0.7552], ["Ga", 0.7205, 0.1793, 0.6439], ["Ga", 0.5001, 0.3346, 0.9466], ["O", 0.0696, 0.0935, 0.8194], ["O", 0.9099, 0.2184, 0.7148], ["Ga", 0.1744, 0.6534, 0.947], ["O", 0.7943, 0.8441, 0.7976], ["O", 0.1766, 0.9867, 0.708], ["O", 0.8442, 0.1536, 0.6215], ["O", 0.1358, 0.5706, 0.9133], ["O", 0.0267, 0.7664, 0.8798], ["O", 0.7357, 0.6201, 0.7295], ["O", 0.4515, 0.7367, 0.6695], ["Ga", 0.132, 0.8166, 0.8485], ["O", 0.1845, 0.4435, 0.696], ["O", 0.9879, 0.7281, 0.7141], ["Ga", 0.8479, 0.7706, 0.7026], ["O", 0.2527, 0.7123, 0.7192], ["O", 0.8251, 0.6419, 0.6251], ["O", 0.5015, 0.5478, 0.8673], ["O", 0.8275, 0.173, 0.9635], ["O", 0.782, 0.0486, 0.8194], ["O", 0.3032, 0.6721, 0.7762], ["O", 0.717, 0.0087, 0.9124], ["Ga", 0.0314, 0.2509, 0.7439], ["Ga", 0.8483, 0.2011, 0.7932], ["O", 0.6702, 0.3686, 0.9624], ["O", 0.5129, 0.999, 0.9619], ["Ga", 0.3245, 0.4479, 0.8558], ["O", 0.7947, 0.2631, 0.7629], ["O", 0.7359, 0.5877, 0.8767], ["O", 0.1502, 0.0911, 0.9138], ["O", 0.1832, 0.308, 0.9629], ["O", 0.9676, 0.8572, 0.6705], ["Si", 0.3803, 0.0794, 0.7864], ["O", 0.3605, 0.1977, 0.6239], ["O", 0.4732, 0.5089, 0.6226], ["O", 0.4734, 0.4076, 0.7198], ["O", 0.3347, 0.915, 0.6786], ["Ga", 0.9973, 0.1532, 0.6358], ["Ga", 0.4816, 0.9213, 0.6625], ["Ga", 0.8222, 0.4775, 0.6455], ["O", 0.4877, 0.4835, 0.9621], ["Ga", 0.6827, 0.0199, 0.9482], ["O", 0.5968, 0.2912, 0.8621], ["O", 0.1511, 0.4229, 0.7601], ["O", 0.1333, 0.6446, 0.6687], ["Ga", 0.3215, 0.1519, 0.8946], ["O", 0.4677, 0.3256, 0.9094], ["O", 0.3325, 0.6475, 0.9606], ["O", 0.5261, 0.1894, 0.7716]]}, "structure_after_r2scan": {"lattice_angstrom": [[9.567, 5.524, 0.0], [-9.567, 5.524, 0.0], [0.0, 0.0, 47.869]], "sites_fractional": [["Ga", 0.9977, 0.5003, 0.584], ["Ga", 0.1674, 0.8332, 0.5864], ["Ga", 0.9994, 0.9967, 0.5838], ["Ga", 0.1678, 0.3328, 0.5853], ["Ga", 0.3262, 0.6616, 0.5862], ["Ga", 0.3359, 0.1702, 0.5876], ["Ga", 0.5007, 0.5027, 0.5851], ["Ga", 0.6678, 0.8307, 0.5877], ["Ga", 0.5016, 0.0002, 0.5897], ["Ga", 0.6651, 0.3297, 0.5863], ["Ga", 0.8326, 0.6609, 0.5861], ["Ga", 0.8316, 0.1642, 0.5832], ["N", 0.1648, 0.6664, 0.5712], ["N", 0.3364, 0.0014, 0.5745], ["N", 0.1664, 0.1649, 0.5722], ["N", 0.3312, 0.4992, 0.5721], ["N", 0.4989, 0.8311, 0.5753], ["N", 0.5035, 0.3366, 0.5727], ["N", 0.6692, 0.6674, 0.5726], ["N", 0.83, 0.9958, 0.5719], ["N", 0.6633, 0.1629, 0.5727], ["N", 0.8298, 0.496, 0.572], ["N", 0.9992, 0.8293, 0.5728], ["N", 0.0007, 0.3339, 0.5725], ["Ga", 0.1668, 0.6671, 0.5314], ["Ga", 0.3344, 0.0006, 0.5331], ["Ga", 0.1674, 0.1667, 0.5318], ["Ga", 0.3329, 0.5001, 0.5317], ["Ga", 0.5001, 0.8336, 0.5332], ["Ga", 0.5006, 0.3338, 0.5322], ["Ga", 0.6672, 0.6671, 0.5321], ["Ga", 0.8323, 0.9985, 0.5315], ["Ga", 0.6651, 0.1659, 0.532], ["Ga", 0.8323, 0.4995, 0.5316], ["Ga", 0.0001, 0.8323, 0.532], ["Ga", 0.0009, 0.3339, 0.5316], ["N", 0.0, 0.5, 0.5185], ["N", 0.1667, 0.8333, 0.5185], ["N", 0.0, 0.0, 0.5185], ["N", 0.1667, 0.3333, 0.5185], ["N", 0.3333, 0.6667, 0.5185], ["N", 0.3333, 0.1667, 0.5185], ["N", 0.5, 0.5, 0.5185], ["N", 0.6667, 0.8333, 0.5185], ["N", 0.5, 0.0, 0.5185], ["N", 0.6667, 0.3333, 0.5185], ["N", 0.8333, 0.6667, 0.5185], ["N", 0.8333, 0.1667, 0.5185], ["Ga", 0.0, 0.5, 0.4776], ["Ga", 0.1667, 0.8333, 0.4776], ["Ga", 0.0, 0.0, 0.4776], ["Ga", 0.1667, 0.3333, 0.4776], ["Ga", 0.3333, 0.6667, 0.4776], ["Ga", 0.3333, 0.1667, 0.4776], ["Ga", 0.5, 0.5, 0.4776], ["Ga", 0.6667, 0.8333, 0.4776], ["Ga", 0.5, 0.0, 0.4776], ["Ga", 0.6667, 0.3333, 0.4776], ["Ga", 0.8333, 0.6667, 0.4776], ["Ga", 0.8333, 0.1667, 0.4776], ["N", 0.1667, 0.6667, 0.4643], ["N", 0.3333, 1.0, 0.4643], ["N", 0.1667, 0.1667, 0.4643], ["N", 0.3333, 0.5, 0.4643], ["N", 0.5, 0.8333, 0.4643], ["N", 0.5, 0.3333, 0.4643], ["N", 0.6667, 0.6667, 0.4643], ["N", 0.8333, 1.0, 0.4643], ["N", 0.6667, 0.1667, 0.4643], ["N", 0.8333, 0.5, 0.4643], ["N", 0.0, 0.8333, 0.4643], ["N", 1.0, 0.3333, 0.4643], ["Ga", 0.1667, 0.6667, 0.4234], ["Ga", 0.3333, 1.0, 0.4234], ["Ga", 0.1667, 0.1667, 0.4234], ["Ga", 0.3333, 0.5, 0.4234], ["Ga", 0.5, 0.8333, 0.4234], ["Ga", 0.5, 0.3333, 0.4234], ["Ga", 0.6667, 0.6667, 0.4234], ["Ga", 0.8333, 1.0, 0.4234], ["Ga", 0.6667, 0.1667, 0.4234], ["Ga", 0.8333, 0.5, 0.4234], ["Ga", 0.0, 0.8333, 0.4234], ["Ga", 1.0, 0.3333, 0.4234], ["N", 0.0, 0.5, 0.41], ["N", 0.1667, 0.8333, 0.41], ["N", 0.0, 0.0, 0.41], ["N", 0.1667, 0.3333, 0.41], ["N", 0.3333, 0.6667, 0.41], ["N", 0.3333, 0.1667, 0.41], ["N", 0.5, 0.5, 0.41], ["N", 0.6667, 0.8333, 0.41], ["N", 0.5, 0.0, 0.41], ["N", 0.6667, 0.3333, 0.41], ["N", 0.8333, 0.6667, 0.41], ["N", 0.8333, 0.1667, 0.41], ["Ga", 0.0, 0.5, 0.3691], ["Ga", 0.1667, 0.8333, 0.3691], ["Ga", 0.0, 0.0, 0.3691], ["Ga", 0.1667, 0.3333, 0.3691], ["Ga", 0.3333, 0.6667, 0.3691], ["Ga", 0.3333, 0.1667, 0.3691], ["Ga", 0.5, 0.5, 0.3691], ["Ga", 0.6667, 0.8333, 0.3691], ["Ga", 0.5, 0.0, 0.3691], ["Ga", 0.6667, 0.3333, 0.3691], ["Ga", 0.8333, 0.6667, 0.3691], ["Ga", 0.8333, 0.1667, 0.3691], ["N", 0.1667, 0.6667, 0.3557], ["N", 0.3333, 1.0, 0.3557], ["N", 0.1667, 0.1667, 0.3557], ["N", 0.3333, 0.5, 0.3557], ["N", 0.5, 0.8333, 0.3557], ["N", 0.5, 0.3333, 0.3557], ["N", 0.6667, 0.6667, 0.3557], ["N", 0.8333, 1.0, 0.3557], ["N", 0.6667, 0.1667, 0.3557], ["N", 0.8333, 0.5, 0.3557], ["N", 0.0, 0.8333, 0.3557], ["N", 1.0, 0.3333, 0.3557], ["H", 0.3333, 1.0, 0.3344], ["H", 0.1667, 0.1667, 0.3344], ["H", 0.3333, 0.5, 0.3344], ["H", 0.5, 0.8333, 0.3344], ["H", 0.6667, 0.6667, 0.3344], ["H", 0.6667, 0.1667, 0.3344], ["H", 0.8333, 0.5, 0.3344], ["H", 0.0, 0.8333, 0.3344], ["H", 1.0, 0.3333, 0.3344], ["Ga", 0.0002, 0.5023, 0.0021], ["Ga", 0.17, 0.8331, 0.999], ["Ga", 0.9967, 0.0015, 0.9978], ["Ga", 0.1674, 0.331, 0.9996], ["Ga", 0.3379, 0.666, 0.0001], ["Ga", 0.3335, 0.1662, 0.0008], ["Ga", 0.4988, 0.5003, 0.0009], ["Ga", 0.6698, 0.8386, 0.0017], ["Ga", 0.5024, 0.0017, 0.0008], ["Ga", 0.6666, 0.3349, 0.0009], ["Ga", 0.8326, 0.6701, 0.9994], ["Ga", 0.8359, 0.1704, 0.0004], ["N", 0.1717, 0.669, 0.0133], ["N", 0.3338, 0.999, 0.0132], ["N", 0.1656, 0.1622, 0.0133], ["N", 0.3331, 0.4994, 0.0137], ["N", 0.5003, 0.834, 0.0137], ["N", 0.4994, 0.3342, 0.0138], ["N", 0.6665, 0.6683, 0.0133], ["N", 0.8361, 0.0035, 0.0145], ["N", 0.6665, 0.1695, 0.0139], ["N", 0.8325, 0.5034, 0.0137], ["N", 0.0028, 0.8352, 0.0115], ["N", 0.0032, 0.337, 0.0135], ["Ga", 0.168, 0.6676, 0.0542], ["Ga", 0.3333, 0.9997, 0.0541], ["Ga", 0.1659, 0.1655, 0.0539], ["Ga", 0.3328, 0.4997, 0.0543], ["Ga", 0.4999, 0.8333, 0.0544], ["Ga", 0.4998, 0.3334, 0.0544], ["Ga", 0.6668, 0.6668, 0.0542], ["Ga", 0.8345, 0.0009, 0.0545], ["Ga", 0.6669, 0.1671, 0.0544], ["Ga", 0.8329, 0.5007, 0.0544], ["Ga", 0.0007, 0.8344, 0.0533], ["Ga", 0.0006, 0.3334, 0.0542], ["N", 0.0, 0.5, 0.0676], ["N", 0.1667, 0.8333, 0.0676], ["N", 0.0, 0.0, 0.0676], ["N", 0.1667, 0.3333, 0.0676], ["N", 0.3333, 0.6667, 0.0676], ["N", 0.3333, 0.1667, 0.0676], ["N", 0.5, 0.5, 0.0676], ["N", 0.6667, 0.8333, 0.0676], ["N", 0.5, 0.0, 0.0676], ["N", 0.6667, 0.3333, 0.0676], ["N", 0.8333, 0.6667, 0.0676], ["N", 0.8333, 0.1667, 0.0676], ["Ga", 0.0, 0.5, 0.1085], ["Ga", 0.1667, 0.8333, 0.1085], ["Ga", 0.0, 0.0, 0.1085], ["Ga", 0.1667, 0.3333, 0.1085], ["Ga", 0.3333, 0.6667, 0.1085], ["Ga", 0.3333, 0.1667, 0.1085], ["Ga", 0.5, 0.5, 0.1085], ["Ga", 0.6667, 0.8333, 0.1085], ["Ga", 0.5, 0.0, 0.1085], ["Ga", 0.6667, 0.3333, 0.1085], ["Ga", 0.8333, 0.6667, 0.1085], ["Ga", 0.8333, 0.1667, 0.1085], ["N", 0.1667, 0.6667, 0.1219], ["N", 0.3333, 1.0, 0.1219], ["N", 0.1667, 0.1667, 0.1219], ["N", 0.3333, 0.5, 0.1219], ["N", 0.5, 0.8333, 0.1219], ["N", 0.5, 0.3333, 0.1219], ["N", 0.6667, 0.6667, 0.1219], ["N", 0.8333, 1.0, 0.1219], ["N", 0.6667, 0.1667, 0.1219], ["N", 0.8333, 0.5, 0.1219], ["N", 0.0, 0.8333, 0.1219], ["N", 1.0, 0.3333, 0.1219], ["Ga", 0.1667, 0.6667, 0.1628], ["Ga", 0.3333, 1.0, 0.1628], ["Ga", 0.1667, 0.1667, 0.1628], ["Ga", 0.3333, 0.5, 0.1628], ["Ga", 0.5, 0.8333, 0.1628], ["Ga", 0.5, 0.3333, 0.1628], ["Ga", 0.6667, 0.6667, 0.1628], ["Ga", 0.8333, 1.0, 0.1628], ["Ga", 0.6667, 0.1667, 0.1628], ["Ga", 0.8333, 0.5, 0.1628], ["Ga", 0.0, 0.8333, 0.1628], ["Ga", 1.0, 0.3333, 0.1628], ["N", 0.0, 0.5, 0.1761], ["N", 0.1667, 0.8333, 0.1761], ["N", 0.0, 0.0, 0.1761], ["N", 0.1667, 0.3333, 0.1761], ["N", 0.3333, 0.6667, 0.1761], ["N", 0.3333, 0.1667, 0.1761], ["N", 0.5, 0.5, 0.1761], ["N", 0.6667, 0.8333, 0.1761], ["N", 0.5, 0.0, 0.1761], ["N", 0.6667, 0.3333, 0.1761], ["N", 0.8333, 0.6667, 0.1761], ["N", 0.8333, 0.1667, 0.1761], ["Ga", 0.0, 0.5, 0.217], ["Ga", 0.1667, 0.8333, 0.217], ["Ga", 0.0, 0.0, 0.217], ["Ga", 0.1667, 0.3333, 0.217], ["Ga", 0.3333, 0.6667, 0.217], ["Ga", 0.3333, 0.1667, 0.217], ["Ga", 0.5, 0.5, 0.217], ["Ga", 0.6667, 0.8333, 0.217], ["Ga", 0.5, 0.0, 0.217], ["Ga", 0.6667, 0.3333, 0.217], ["Ga", 0.8333, 0.6667, 0.217], ["Ga", 0.8333, 0.1667, 0.217], ["N", 0.1667, 0.6667, 0.2304], ["N", 0.3333, 1.0, 0.2304], ["N", 0.1667, 0.1667, 0.2304], ["N", 0.3333, 0.5, 0.2304], ["N", 0.5, 0.8333, 0.2304], ["N", 0.5, 0.3333, 0.2304], ["N", 0.6667, 0.6667, 0.2304], ["N", 0.8333, 1.0, 0.2304], ["N", 0.6667, 0.1667, 0.2304], ["N", 0.8333, 0.5, 0.2304], ["N", 0.0, 0.8333, 0.2304], ["N", 1.0, 0.3333, 0.2304], ["H", 0.3333, 1.0, 0.2517], ["H", 0.1667, 0.1667, 0.2517], ["H", 0.3333, 0.5, 0.2517], ["H", 0.5, 0.8333, 0.2517], ["H", 0.6667, 0.6667, 0.2517], ["H", 0.6667, 0.1667, 0.2517], ["H", 0.8333, 0.5, 0.2517], ["H", 0.0, 0.8333, 0.2517], ["H", 1.0, 0.3333, 0.2517], ["O", 0.2973, 0.4637, 0.9132], ["Ga", 0.1452, 0.0592, 0.7416], ["O", 0.996, 0.3233, 0.8183], ["Ga", 0.4842, 0.8516, 0.7794], ["O", 0.721, 0.4674, 0.7664], ["Ga", 0.3127, 0.523, 0.7859], ["O", 0.9702, 0.1121, 0.6724], ["Ga", 0.2853, 0.6482, 0.6878], ["O", 0.3112, 0.2813, 0.8622], ["O", 0.9684, 0.9961, 0.9593], ["O", 0.0902, 0.8578, 0.8124], ["Ga", 0.8607, 0.1444, 0.8948], ["Ga", 0.3597, 0.0039, 0.9441], ["O", 0.699, 0.3268, 0.6244], ["Ga", 0.1065, 0.0543, 0.679], ["Ga", 0.0217, 0.9583, 0.8884], ["Ga", 0.7565, 0.3205, 0.8493], ["O", 0.9251, 0.4974, 0.8523], ["O", 0.369, 0.0339, 0.9079], ["Ga", 0.8056, 0.9442, 0.7575], ["O", 0.436, 0.4829, 0.6722], ["O", 0.6005, 0.6891, 0.9195], ["Ga", 0.2981, 0.3622, 0.7025], ["O", 0.9783, 0.9895, 0.6223], ["Ga", 0.846, 0.8131, 0.6411], ["Ga", 0.5391, 0.6614, 0.65], ["O", 0.6974, 0.7036, 0.6754], ["Ga", 0.6071, 0.5129, 0.6901], ["Ga", 0.895, 0.5881, 0.8824], ["O", 0.4723, 0.5282, 0.7768], ["O", 0.5425, 0.8196, 0.8126], ["O", 0.0515, 0.6626, 0.7681], ["Ga", 0.583, 0.5112, 0.7521], ["O", 0.3798, 0.1392, 0.8183], ["O", 0.6709, 0.0604, 0.6754], ["Si", 0.692, 0.315, 0.7783], ["O", 0.8218, 0.6744, 0.9598], ["O", 0.826, 0.9349, 0.7173], ["O", 0.8516, 0.8466, 0.9054], ["O", 0.836, 0.2213, 0.8636], ["Ga", 0.4312, 0.5817, 0.9372], ["O", 0.9781, 0.5001, 0.7253], ["Ga", 0.9951, 0.9419, 0.7977], ["O", 0.8393, 0.4728, 0.9118], ["O", 0.7375, 0.4757, 0.6785], ["O", 0.9678, 0.0853, 0.8732], ["O", 0.1663, 0.8085, 0.6243], ["Si", 0.7027, 0.8837, 0.8213], ["Ga", 0.2384, 0.1433, 0.8354], ["Ga", 0.8184, 0.0708, 0.6957], ["O", 0.2546, 0.0865, 0.7709], ["O", 0.2505, 0.2313, 0.6736], ["Ga", 0.1491, 0.5949, 0.7466], ["O", 0.6801, 0.808, 0.6267], ["Ga", 0.1803, 0.8323, 0.7011], ["O", 0.9974, 0.5351, 0.6225], ["Si", 0.146, 0.4393, 0.9049], ["O", 0.2114, 0.8344, 0.9596], ["Ga", 0.6767, 0.7251, 0.8822], ["O", 0.9282, 0.133, 0.7694], ["O", 0.1683, 0.2296, 0.7295], ["O", 0.1525, 0.4401, 0.8702], ["Ga", 0.9828, 0.4056, 0.6941], ["O", 0.1624, 0.3125, 0.6245], ["O", 0.0225, 0.2809, 0.9153], ["O", 0.3668, 0.9348, 0.7861], ["O", 0.7251, 0.8417, 0.8519], ["Ga", 0.0885, 0.4972, 0.8378], ["O", 0.8754, 0.3502, 0.6632], ["O", 0.1781, 0.6997, 0.8315], ["O", 0.3697, 0.1636, 0.9624], ["O", 0.7294, 0.2955, 0.8106], ["Ga", 0.8347, 0.5174, 0.9466], ["O", 0.9999, 0.5467, 0.9646], ["O", 0.5452, 0.0249, 0.6282], ["O", 0.265, 0.4962, 0.823], ["Ga", 0.3405, 0.3415, 0.6411], ["O", 0.2772, 0.6419, 0.6237], ["Ga", 0.9502, 0.1621, 0.8404], ["O", 0.6737, 0.8551, 0.9633], ["Si", 0.149, 0.6621, 0.6348], ["O", 0.1904, 0.0095, 0.8637], ["Ga", 0.5652, 0.4305, 0.8764], ["O", 0.9799, 0.9311, 0.7592], ["Ga", 0.8954, 0.6003, 0.7407], ["Ga", 0.1859, 0.7691, 0.7945], ["Ga", 0.7802, 0.8044, 0.9406], ["Ga", 0.0761, 0.1681, 0.9405], ["O", 0.6285, 0.9178, 0.7559], ["Ga", 0.7219, 0.1885, 0.6441], ["Ga", 0.4992, 0.3368, 0.9466], ["O", 0.0704, 0.1042, 0.8195], ["O", 0.9183, 0.2388, 0.7142], ["Ga", 0.1734, 0.656, 0.947], ["O", 0.7969, 0.8556, 0.7973], ["O", 0.1838, 0.0052, 0.7086], ["O", 0.8449, 0.1619, 0.6217], ["O", 0.1341, 0.5753, 0.9131], ["O", 0.0255, 0.7743, 0.88], ["O", 0.7414, 0.6368, 0.73], ["O", 0.455, 0.7488, 0.6697], ["Ga", 0.1315, 0.8255, 0.8489], ["O", 0.194, 0.4606, 0.6983], ["O", 0.9927, 0.7453, 0.7146], ["Ga", 0.8505, 0.7863, 0.7031], ["O", 0.2562, 0.729, 0.7198], ["O", 0.8282, 0.6494, 0.6253], ["O", 0.5007, 0.5561, 0.8673], ["O", 0.8261, 0.1726, 0.9631], ["O", 0.7833, 0.0584, 0.819], ["O", 0.3064, 0.6877, 0.7766], ["O", 0.7107, 0.0121, 0.9118], ["Ga", 0.0357, 0.269, 0.744], ["Ga", 0.8506, 0.2137, 0.7933], ["O", 0.6693, 0.37, 0.9622], ["O", 0.5103, 0.0002, 0.9616], ["Ga", 0.3229, 0.4559, 0.8563], ["O", 0.7978, 0.2772, 0.7628], ["O", 0.7356, 0.5951, 0.8762], ["O", 0.1479, 0.0975, 0.9137], ["O", 0.1804, 0.3127, 0.9628], ["O", 0.97, 0.8713, 0.6709], ["Si", 0.3846, 0.0943, 0.7868], ["O", 0.3574, 0.2049, 0.6242], ["O", 0.4736, 0.5166, 0.6226], ["O", 0.4795, 0.4229, 0.7201], ["O", 0.3285, 0.9155, 0.6773], ["Ga", 0.997, 0.1594, 0.6358], ["Ga", 0.4836, 0.9321, 0.6627], ["Ga", 0.8241, 0.4847, 0.6454], ["O", 0.4856, 0.4849, 0.9621], ["Ga", 0.6798, 0.0203, 0.9479], ["O", 0.5965, 0.2997, 0.8623], ["O", 0.1525, 0.4381, 0.7612], ["O", 0.13, 0.6358, 0.6687], ["Ga", 0.3193, 0.1585, 0.8947], ["O", 0.4669, 0.3312, 0.9095], ["O", 0.3314, 0.6494, 0.9604], ["O", 0.5293, 0.204, 0.7716]]}, "definitions": "The barrier for holes is the channel's valence edge less the insulator's, and that for electrons is the insulator's conduction edge less the channel's. By our own rule, the glass's valence edge passes over one filled level for every 20 anions, which in oxides usually puts it 0.2 to 0.7 eV under the highest, and with nitrogen can put it further. Its conduction edge passes over up to as many empty levels that are spread over fewer than ten atoms.", "run_times": ["r²SCAN and HSE06 on the channel's crystal (4 atoms): 11 s on 16 vCPUs (Intel Xeon).", "melt, quench and vibrations of the glass with PET-MAD, 6 runs (125 atoms): 2,671 to 3,158 s each on 4 vCPUs (AMD EPYC).", "r²SCAN relaxation of the glass in the DFT code, 6 runs (125 atoms): 157 to 601 s each on 16 vCPUs (AMD EPYC, Intel Xeon).", "levels of the glass in the DFT code, once with HSE06 and twice with dielectric-dependent PBE0, 6 runs (125 atoms): 372 to 672 s each on 16 vCPUs (AMD EPYC).", "melt and quench of the insulator on the channel with PET-MAD, 10 runs (307 atoms): 683 to 2,522 s each on 16 vCPUs (AMD EPYC, Intel Xeon).", "r²SCAN relaxation of the stack in the DFT code, 10 runs (397 atoms): 315 to 1,356 s each on 16 vCPUs (AMD EPYC, Intel Xeon)."]}